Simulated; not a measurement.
{"formula": "MgSnGeO5", "space_group": "C2/c", "property": "band gap under pressure", "method": {"name": "r²SCAN, from cells of slightly less and more volume with the shape and atoms relaxed, at 0 K", "program": "dft", "known_error": "In our tests of r²SCAN on nine mostly stiff crystals without moments, the gap's dE/d ln V was on average 1.0 eV from the measured one and its dE/dP 7 meV per GPa, though a soft crystal's error per GPa can be many times that."}, "notes": ["The slopes leave out spin–orbit coupling, which can change them.", "The remaining notes are on the crystal's structure and ground state.", "The gap in r²SCAN is typically 20 to 30% too narrow, by our tests."], "caution": "Some of these results are doubtful; see the notes after them.", "structure": {"cell": {"a": 6.518, "b": 8.742, "c": 7.263, "beta": 113.24}, "sites": [["Mg", "4e", 0, 0.3329, 0.25], ["Sn", "4a", 0, 0, 0], ["Ge", "4e", 0, 0.6787, 0.25], ["O", "4e", 0, 0.1021, 0.25], ["O", "8f", 0.1407, 0.2026, 0.644], ["O", "8f", 0.1679, 0.4517, 0.9278]], "relaxed_in": "r²SCAN", "starting_structure": "a calculated one from the Alexandria database"}, "values": {"gap_slope_with_pressure_meV_per_GPa": 49.1, "gap_slope_with_log_volume_eV": -5.55, "least_direct_gap_slope_with_log_volume_eV": -5.55, "hydrostatic_bulk_modulus_GPa": 113}, "ground_state": {"method": "r²SCAN", "program": "dft", "energy_above_hull_meV_per_atom": 105, "band_gap_eV": 2.88, "band_gap_with_spin_orbit_eV": 2.88, "magnetic_order": "none"}, "notes_on_the_results": {"notes": ["With 2% less and more volume (steps of 0.02 in ln V), and the shape and atoms relaxed, the pressure changes by +2.44 and −2.08 GPa, which is a bulk modulus of 113 GPa. Each 1% of volume changes a by 0.61%, b by 0.10% and c by 0.44%, and the angles too.", "The r²SCAN gap changes by +116 meV when squeezed and by −106 meV when stretched, so dE/d ln V is −5.55 eV and dE/dP is 49.1 meV per GPa.", "The gap stays direct, so the least direct gap has nearly the same slope.", "A small strain leads to a lower energy, so the structure may be unstable, and these results are for it with its symmetry kept."]}, "run_times": {"this_property": ["r²SCAN relaxation in a fixed cell, 9 runs (16 atoms, 245 k-points): from 8 s (1 step) to 28 s (6 steps) on 16 vCPUs (AMD EPYC), summing to 2.7 min.", "r²SCAN single point with band energies, 3 runs (16 atoms, 48 k-points): from 11 s to 12 s (both of those: bands at 51 k-points) on 4 vCPUs (AMD EPYC), summing to 34 s.", "Together these used 45 vCPU-minutes."]}}